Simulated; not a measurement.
{"formula": "Cu4ZrS4", "space_group": "I-42m", "property": "dielectric response", "method": {"name": "r²SCAN perturbation theory, at 0 K", "program": "dft", "known_error": "In our tests against measurements, in r²SCAN, electronic permittivities over 5, in transition metals' compounds, were typically 16% too high (12 crystals), and static ones under 20 in those compounds were 13% off (10, mostly measured at room temperature)."}, "notes": ["Our six compounds of Cu had electronic permittivities 15 to 38% too high.", "The indices and the reflectance, at normal incidence, hold well below the gap and above the vibrations, and the polarisability is by Clausius and Mossotti's relation. A single permittivity is a mean over directions, and the single index and the reflectance follow from the mean electronic permittivity. The principal indices are listed lowest first, and the birefringence is their spread.", "Tensors have x along a and y in the plane of a and b, and a Born tensor is that of the atom at its site's listed position, with a row for each direction of the field. An element's sites are numbered in the structure's order.", "The listed frequencies are harmonic, at Γ and transverse, with each degenerate set given once. Stability away from Γ wasn't calculated.", "The static permittivity is for a cell that keeps its shape, so it leaves out any part from a piezoelectric strain.", "The remaining notes are on the crystal's structure and ground state.", "r²SCAN puts Cu's and Ag's filled d levels too high, so such a compound's gap is typically 0.6 to 1.1 eV too narrow, and can close."], "caution": "Some of these results are doubtful; see the notes after them.", "values": {"static_permittivity": 9.71, "electronic_permittivity": 8.1, "ionic_permittivity": 1.61, "refractive_index": 2.85, "principal_refractive_indices": [2.815, 2.862, 2.862], "birefringence": 0.046, "reflectance_below_the_gap": 0.23, "electronic_polarisability_Å3_per_formula_unit": 27.7, "static_permittivity_tensor": [[9.85, 0, 0], [0, 9.85, 0], [0, 0, 9.44]], "electronic_permittivity_tensor": [[8.19, 0, 0], [0, 8.19, 0], [0, 0, 7.93]], "born_charges_e": [{"site": "Cu1", "mean": 0.49, "tensor": [[0.72, 0, 0], [0, 0.1, 0], [0, 0, 0.65]]}, {"site": "Cu2", "mean": 0.68, "tensor": [[0.76, -0.14, 0], [-0.14, 0.76, 0], [0, 0, 0.53]]}, {"site": "Zr", "mean": 2.94, "tensor": [[2.98, 0, 0], [0, 2.98, 0], [0, 0, 2.86]]}, {"site": "S", "mean": -1.32, "tensor": [[-1.33, -0.44, -0.48], [-0.44, -1.33, -0.48], [-0.37, -0.37, -1.3]]}], "infrared_active_frequencies_cm-1": [59, 89, 93, 129, 166, 189, 198, 204, 205, 424, 426], "permittivity_that_each_adds": [0.29, 0.06, 0.05, 0.0, 0.18, 0.27, 0.04, 0.13, 0.12, 0.34, 0.14], "other_optical_frequencies_cm-1": [76, 123, 220, 223, 226, 417], "highest_polar_longitudinal_frequency_cm-1": 437}, "structure": {"cell": {"a": 5.545, "c": 10.742}, "sites": [["Cu", "4c", 0, 0.5, 0], ["Cu", "4e", 0, 0, 0.2608], ["Zr", "2a", 0, 0, 0], ["S", "8i", 0.2486, 0.2486, 0.3719]], "relaxed_in": "r²SCAN", "starting_structure": "a calculated one, made by putting other elements into a structure from the Materials Project or the Crystallography Open Database and relaxing it with the learned potential PET-OMat"}, "ground_state": {"method": "r²SCAN", "program": "dft", "energy_above_hull_meV_per_atom": 59, "magnetic_order": "none"}, "notes_on_the_results": {"notes": ["The k-mesh may be coarse for the vibrations. It wasn't refined further, since a small error in their forces would change the static permittivity by under 4%.", "Of the 1.61 that the ions add to the mean permittivity, 0.34 comes from the vibration at 424 cm⁻¹ (kinetic energy 75% S and 22% Zr), 0.29 from that at 59 cm⁻¹ (94% Cu) and 0.27 from that at 189 cm⁻¹ (75% S and 25% Cu). The polar vibrations' mean frequency, weighted by what each adds and taken over inverse squares, is 116 cm⁻¹.", "The lowest optical vibration's kinetic energy is 94% Cu, and the highest one's 78% S and 21% Zr."]}, "run_times": {"this_property": ["r²SCAN DFPT Γ-point phonons, permittivity and Born charges with their ground state (9 atoms, 5×5×5 k-mesh, further k-points of its own for the field's response): 61 s on 16 vCPUs (Intel Xeon)."]}}